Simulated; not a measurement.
{"formula": "TlSiF5", "space_group": "Imm2", "property": "Bader charges", "method": {"name": "r²SCAN, with Bader's analysis of the density", "program": "our DFT code", "known_error": "In our tests on over 100 crystals, our DFT code's and VASP's mean charges of an element differed by 0.01 e in the median, and by about 0.3 e at most, in perchlorates, where our DFT code's match a calculation with all the electrons."}, "notes": ["A Bader charge is not an oxidation state: in a salt it's usually smaller, and in an alloy it also counts how the atoms share the space.", "Our own script averages the atoms' charges, and gives any maximum of the density on a bond between two like atoms of a non-metal or metalloid to those atoms.", "The values leave out spin–orbit coupling.", "The remaining notes are on the crystal's structure and ground state.", "Without spin–orbit coupling, the gap in r²SCAN of a halide of Tl or Pb is typically about 10% too narrow.", "With spin–orbit coupling a gap in r²SCAN is usually too narrow, so it needn't be nearer the real one than the gap without."], "values": {"mean_charges_e": {"Tl": 0.94, "Si": 3.4, "F": -0.87}, "mean_basin_volumes_Å3": {"Tl": 32.0, "Si": 2.5, "F": 16.4}}, "structure": {"cell": {"a": 6.275, "b": 8.408, "c": 4.895}, "sites": [["Tl", "2a", 0, 0, 0], ["Si", "2b", 0, 0.5, 0.0177], ["F", "2b", 0, 0.5, 0.3475], ["F", "4c", 0.2329, 0, 0.5145], ["F", "4d", 0, 0.3306, 0.8613]], "relaxed_in": "r²SCAN", "starting_structure": "a calculated one from the Alexandria database"}, "ground_state": {"method": "r²SCAN", "program": "our DFT code", "energy_above_hull_meV_per_atom": 38, "magnetic_order": "none"}, "notes_on_the_results": {"notes": ["The basins leave out 10% of the cell, where the density is under 0.001 electrons per bohr³."]}, "run_times": {"this_property": ["Our DFT code, r²SCAN single point with Bader charges (7 atoms, 360 k-points): 19 s on 4 vCPUs (Intel Xeon)."]}}